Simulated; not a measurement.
{"formula": "Cs3TiCl6", "space_group": "C2/c", "property": "magnetic ground state among collinear orders", "method": {"name": "r²SCAN+U+rVV10 (U = 1.4 eV on Ti)", "program": "dft", "known_error": "On oxides and halides with a U in our tests, it told rightly whether a magnet has a net moment or is an antiferromagnet in 158 of 184, missed measured ordered moments by 0.3 μB on average, and gave an order to 10 of 11 that really have none. Its competing phases and elements may have used any of our builds. Put on one zero, their energies agreed within 0.13 meV per atom in nine of ten, but about one magnetic run in fifty ended in another state."}, "notes": ["The moments are spins alone, and a site's is that within a sphere whose radius is about 0.4 of its atom's shortest bond.", "A label such as Ti1 counts that element's sites, in the structure's order.", "In our tests on five chlorides and bromides, the gap in r²SCAN with a U was up to 1.5 eV too narrow.", "A U can give moments to a compound with one d electron that really has none, as it does the metal SrVO₃, and VO₂, whose ions really pair."], "caution": "Some of these results are doubtful; see the notes after them.", "structure": {"cell": {"a": 26.255, "b": 7.906, "c": 12.581, "beta": 100.24}, "sites": [["Cs", "8f", 0.0519, 0.2544, 0.931], ["Cs", "8f", 0.1531, 0.3158, 0.6452], ["Cs", "8f", 0.162, 0.19, 0.298], ["Ti", "4c", 0.25, 0.25, 0], ["Ti", "4e", 0, 0.2212, 0.25], ["Cl", "8f", 0.053, 0.4458, 0.1868], ["Cl", "8f", 0.053, 0.0052, 0.6865], ["Cl", "8f", 0.0548, 0.2239, 0.4247], ["Cl", "8f", 0.1772, 0.4347, 0.9225], ["Cl", "8f", 0.185, 0.0502, 0.0358], ["Cl", "8f", 0.2497, 0.1188, 0.8226]], "relaxed_in": "r²SCAN+U+rVV10 (U = 1.4 eV on Ti)", "starting_structure": "a calculated one from the Materials Cloud three-dimensional crystals database, as copied in the data set Massive Atomic Diversity"}, "values": {"magnetic_order": "ferromagnetic", "kind_of_order_is_decided_in_this_method": false, "net_moment_μB_per_formula_unit": 1.0, "magnetisation_T": 0.036, "site_moments_μB": {"Ti1": 0.84, "Ti2": 0.83}}, "ground_state": {"method": "r²SCAN+U+rVV10", "program": "dft", "energy_above_hull_meV_per_atom": 0}, "notes_on_the_results": {"notes": ["The magnetic order is undecided, since the lowest states are too close to rank with confidence. One of them has opposed spins and no net moment, and the values are for another. The spins lie 7.2 Å or more apart and hardly couple, so they would be paramagnetic at all but the lowest temperatures.", "This is the lowest state found from 12 collinear starts. With the full k-points, and relaxed only where that promised a gain, the best other state, in which the share of pairs that are opposed is half of Ti2–Ti2 at 7.20 Å, half of Ti1–Ti1 at 7.43 Å and all of Ti1–Ti2 at 7.71 Å, lies within 0.1 meV per Ti of it.", "The electrons with a U may settle in several states, and this is the lowest that a search found in this cell."]}}